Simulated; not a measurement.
{"formula": "PuCl4F", "space_group": "I4/m", "property": "altermagnetism and spin splitting", "method": {"name": "r²SCAN+rVV10", "program": "dft", "known_error": "Its classing of a given order agreed with a second analysis for all 137 antiferromagnets in our tests, so it is as sure as the calculated order and structure."}, "notes": ["These values belong to the calculated collinear order, which may well not be the real one, and another order would have others.", "The values leave out spin–orbit coupling.", "The remaining notes are on the crystal's structure and ground state.", "A partly filled 5f shell has several states in r²SCAN, and a calculation can end in one that is up to 0.1 eV per atom above the lowest, with another gap and another ranking of the magnetic orders.", "The moments on plutonium are the spins alone, without the orbital moment, which opposes the spin and is usually as large or larger. The real moments on plutonium, and their order, may be quite different, or they may vanish.", "r²SCAN puts the filled 5f levels of plutonium too high and the empty ones too low, so the real gap may be much wider than r²SCAN's, as it was by 1.5 to 2 eV in our tests of three dioxides.", "r²SCAN+rVV10 can choose the wrong magnetic order, or give one to a crystal that really has none."], "values": {"is_altermagnet": false, "largest_spin_moment_within_a_sphere_μB": 3.09}, "structure": {"cell": {"a": 8.502, "c": 4.433}, "sites": [["Pu", "2a", 0, 0, 0], ["Cl", "8h", 0.0779, 0.2788, 0], ["F", "2b", 0, 0, 0.5]], "relaxed_in": "r²SCAN+rVV10", "starting_structure": "a calculated one from the Alexandria database"}, "ground_state": {"method": "r²SCAN+rVV10", "program": "dft", "energy_above_hull_meV_per_atom": 121, "magnetic_order": "antiferromagnetic"}, "notes_on_the_results": {"notes": ["In the calculated order, spins are opposed in all of the Pu–Pu pairs at 4.43 Å and in half at 6.41 Å. The real crystal's pattern can be another.", "It isn't an altermagnet, since a translation takes one spin's atoms to the other's, which makes the two spins' bands the same at every k-point. None of the orders that were searched is one."]}}